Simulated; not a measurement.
{"formula": "MnRh4Al3", "space_group": "Pmmm", "property": "magnetic ground state among collinear orders", "method": {"name": "r²SCAN", "program": "dft", "known_error": "On metals of V to Ni other than oxides and halides in our tests, it told rightly whether a magnet has a net moment or is an antiferromagnet in 82 of 96, made strong magnets' net moments 14% too large on average, and gave moments to 13 of 22 that have no magnetic order. Its competing phases and elements may have used any of our builds. Put on one zero, their energies agreed within 0.13 meV per atom in nine of ten, but about one magnetic run in fifty ended in another state."}, "notes": ["The moments are spins alone, and a site's is that within a sphere whose radius is about 0.4 of its atom's shortest bond.", "A label such as Rh1 counts that element's sites, in the structure's order.", "The polarisation is averaged over about 0.1 eV.", "Moments that are too large can reverse the polarisation's sign, as they do in iron.", "In our tests r²SCAN made most magnetic metals' net moments too large, a few by over half. A weak moment can be several times too large, and even a large one may not be real."], "caution": "Some of these results are doubtful; see the notes after them.", "structure": {"cell": {"a": 2.996, "b": 4.233, "c": 8.457}, "sites": [["Mn", "1a", 0, 0, 0], ["Rh", "1f", 0.5, 0.5, 0], ["Rh", "1h", 0.5, 0.5, 0.5], ["Rh", "2s", 0.5, 0, 0.257], ["Al", "1c", 0, 0, 0.5], ["Al", "2r", 0, 0.5, 0.2473]], "relaxed_in": "r²SCAN", "starting_structure": "a calculated one from the Alexandria database"}, "values": {"magnetic_order": "ferromagnetic", "kind_of_order_is_decided_in_this_method": true, "net_moment_μB_per_formula_unit": 4.57, "magnetisation_T": 0.5, "site_moments_μB": {"Mn": 3.91, "Rh1": 0.33, "Rh2": 0.05, "Rh3": 0.19, "Al2": -0.03}, "spin_polarisation_at_fermi_level_percent": 23, "list_of_orders": [{"order": "parallel spins", "energy_meV_per_magnetic_atom": 0}, {"order": "spins opposed in half of the Mn–Mn pairs at 3.00 Å, none at 4.23 Å and none at 8.46 Å", "energy_meV_per_magnetic_atom": 4.6}, {"order": "spins opposed in half of the Mn–Mn pairs at 3.00 Å, half at 4.23 Å and none at 8.46 Å", "energy_meV_per_magnetic_atom": 5.6}, {"order": "spins opposed in none of the Mn–Mn pairs at 3.00 Å, none at 4.23 Å and all at 8.46 Å", "energy_meV_per_magnetic_atom": 11.1}, {"order": "spins opposed in all of the Mn–Mn pairs at 3.00 Å, none at 4.23 Å and all at 8.46 Å", "energy_meV_per_magnetic_atom": 29}]}, "ground_state": {"method": "r²SCAN", "program": "dft", "energy_above_hull_meV_per_atom": 9}, "notes_on_the_results": {"notes": ["By their coarse meshes of k-points, the list's energies can be several meV off.", "The crystal lies 9 meV per atom above another structure of this formula, one built by analogy with a form of LiRh₄Al₃, in space group I4/mmm.", "This is the lowest state found from 12 collinear starts. The list's distances and energies, per Mn, are from rougher runs with fewer k-points, on the structure relaxed from parallel spins. With the two compared states relaxed and with the full k-points, the best other state of short period (spins opposed in none of the pairs at 3.00 Å, none at 4.23 Å and all at 8.46 Å) lies 13.1 meV per Mn higher. An order that turns over less often, as with two layers up and two down, or unevenly, as with one spin in four, lies closer to parallel spins, at +4.6 meV per Mn in the rougher runs, but isn't counted as the best other state. At least one more order whose period is longer than the shortest in its direction lies closer too, and isn't counted either. The list leaves out further states, from +26 up.", "By our own fit to the orders' energies, the couplings compete. So a non-collinear order, which this search leaves out, is likely to be lower."]}}